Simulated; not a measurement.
{"formula": "MgCdS2", "space_group": "R3m", "property": "phonon spectrum", "method": {"name": "harmonic phonons by finite displacements in r²SCAN", "program": "The DFT code for the forces and phonopy 4.13 for the interpolation, with our own scripts for the force constants and sums", "known_error": "In our tests of r²SCAN on insulators without moments, the highest optical frequency at Γ, without any longitudinal shift, was typically 1.3% from the measured one (91 crystals) and the entropy at 298 K 1.2% (62), with nine in ten within about 6 and 4%, but one soft polar mode was 30% too low."}, "notes": ["The force constants are from frozen waves at 8 distinct wavevectors, on a superlattice that is at least 16 Å across.", "The LO–TO splitting is from Born charges and ε∞ found by perturbation theory with r²SCAN.", "The optical frequencies at Γ are without the shift of the longitudinal modes.", "The sums over the modes are given whether or not the crystal survives to each temperature, and leave out anharmonicity and thermal expansion.", "An instability between the calculated wavevectors could be missed, as could a weak one to a uniform strain.", "The Debye temperature is that of a Debye spectrum with the same mean frequency, and can lie far from the usual one, which rests on the sound waves.", "The dispersion's lines are in the reciprocal axes of the conventional cell, and run from Γ up to the wave that doubles the primitive cell. A point with * is interpolated, which is least sure for the lowest branches, and can make a real mode imaginary. At ζ = 0 the longitudinal modes have their shift for that direction.", "Wavevectors q are in the reciprocal axes of the conventional cell.", "The remaining notes are on the crystal's structure and ground state.", "The gap in r²SCAN is typically 20 to 30% too narrow, by our tests."], "values": {"has_imaginary_modes": false, "highest_frequency_cm-1": 395, "optical_frequencies_at_gamma_cm-1": [63, 63, 192, 245, 245, 283, 324, 324, 337], "highest_longitudinal_frequency_at_gamma_cm-1": 395, "frequencies_at_zone_boundary_cm-1": {"q = (0, 0, 3/2)": [35, 35, 61, 61, 98, 175, 245, 245, 298, 324, 324, 394], "q = (0, 1/2, 1)": [46, 51, 82, 108, 188, 246, 266, 284, 297, 320, 324, 332], "q = (1/2, 0, 1/2)": [52, 74, 108, 112, 181, 243, 266, 274, 298, 319, 321, 342]}, "dispersion_cm-1": {"(ζ, 0, 0)": {"ζ = 0": [0, 0, 0, 63, 63, 192, 245, 268, 283, 325, 337, 379], "ζ = 3/8*": [49, 63, 98, 106, 179, 224, 263, 272, 296, 319, 329, 348], "ζ = 3/4": [48, 59, 89, 93, 155, 189, 256, 265, 296, 321, 329, 373], "ζ = 9/8*": [30, 51, 73, 74, 105, 181, 249, 254, 292, 323, 334, 383], "ζ = 3/2": [46, 51, 82, 108, 188, 246, 266, 284, 297, 320, 324, 332]}, "(ζ, ζ, 0)": {"ζ = 0": [0, 0, 0, 63, 63, 192, 245, 268, 283, 325, 337, 379], "ζ = 1/6*": [41, 61, 88, 113, 157, 199, 262, 271, 292, 323, 330, 358], "ζ = 1/4": [56, 70, 98, 149, 178, 228, 267, 277, 294, 322, 323, 339], "ζ = 1/3*": [61, 70, 93, 166, 182, 240, 269, 283, 296, 310, 323, 334], "ζ = 1/2": [46, 51, 82, 108, 188, 246, 266, 284, 297, 320, 324, 332]}, "(0, 0, ζ)": {"ζ = 0": [0, 0, 0, 63, 63, 201, 245, 245, 296, 325, 325, 395], "ζ = 3/8*": [9, 9, 35, 63, 63, 198, 245, 245, 296, 324, 324, 395], "ζ = 3/4*": [20, 20, 63, 63, 66, 189, 245, 245, 297, 324, 324, 394], "ζ = 9/8*": [31, 31, 62, 62, 89, 179, 245, 245, 298, 324, 324, 394], "ζ = 3/2": [35, 35, 61, 61, 98, 175, 245, 245, 298, 324, 324, 394]}}, "density_of_states": {"bin_width_cm-1": 20, "percent_of_modes": [0, 2, 9, 8, 8, 4, 2, 2, 4, 5, 2, 3, 4, 13, 9, 3, 16, 3, 2, 1]}, "mean_frequency_cm-1": 210, "mean_frequency_by_element_cm-1": {"Mg": 253, "Cd": 100, "S": 243}, "debye_temperature_of_the_mean_frequency_K": 403, "widest_gap_cm-1": 11, "branch_groups": [{"branches": 9, "range_cm-1": [0, 299], "kinetic_energy_percent": {"S": 52, "Cd": 33, "Mg": 15}}, {"branches": 3, "range_cm-1": [310, 395], "kinetic_energy_percent": {"Mg": 55, "S": 45}}], "zero_point_energy_meV_per_atom": 39.1, "vibrational_free_energy_meV_per_atom": {"50 K": 38, "100 K": 35, "200 K": 17, "298 K": -10, "600 K": -134, "1000 K": -358}, "vibrational_entropy_J_per_K_mol_atoms": {"50 K": 4.1, "100 K": 10.6, "200 K": 22.2, "298 K": 30.7, "600 K": 47.2, "1000 K": 59.7}, "isochoric_heat_capacity_J_per_K_mol_atoms": {"50 K": 6.4, "100 K": 12.9, "200 K": 20.1, "298 K": 22.5, "600 K": 24.3, "1000 K": 24.7}, "isochoric_specific_heat_at_298_K_J_per_g_K": 0.448, "mean_on_site_force_constant_N_per_m": {"Mg": 106, "Cd": 101, "S": 126}, "rms_displacement_along_one_axis_at_298_K_Å": {"Mg": 0.118, "Cd": 0.13, "S": 0.114}, "rms_displacement_along_one_axis_at_0_K_Å": {"Mg": 0.06, "Cd": 0.046, "S": 0.054}, "rms_displacement_by_axis_at_298_K_Å": {"Mg": {"c": 0.118, "perpendicular to c": 0.118}, "Cd": {"c": 0.127, "perpendicular to c": 0.131}, "S": {"c": 0.113, "perpendicular to c": 0.115}}}, "structure": {"cell": {"a": 4.082, "c": 19.971}, "sites": [["Mg", "3a", 0, 0, 0], ["Cd", "3a", 0, 0, 0.4981], ["S", "3a", 0, 0, 0.3707], ["S", "3a", 0, 0, 0.8775]], "relaxed_in": "r²SCAN", "starting_structure": "a calculated one from the Alexandria database"}, "ground_state": {"method": "r²SCAN", "program": "dft", "energy_above_hull_meV_per_atom": 20, "magnetic_order": "none"}, "notes_on_the_results": {"notes": ["The zone's boundary is listed only where a wave doubles the cell. The softest mode there has 81% of its kinetic energy on Cd and 19% on S, and moves the atoms mostly perpendicular to c. Cd moves furthest."]}, "run_times": {"this_property": ["r²SCAN single point, 29 runs: from 11 s (4 atoms, 256 k-points) to 31 s (8 atoms, 128 k-points) on 4 vCPUs (AMD EPYC), summing to 12 min.", "r²SCAN single point, 29 runs (16 atoms, 64 k-points): 12 to 23 s each on 16 vCPUs (AMD EPYC), summing to 7.2 min.", "r²SCAN DFPT permittivity and Born charges with their ground state (4 atoms, 196 k-points, further k-points of its own for the field's response): 33 s on 4 vCPUs (AMD EPYC).", "phonopy, phonon spectrum and thermal properties from given force constants (4 atoms): 2 s on 4 vCPUs (AMD EPYC).", "phonopy, phonon density of states from given force constants (4 atoms): 2 s on 4 vCPUs (AMD EPYC).", "phonopy, phonon dispersion from given force constants (4 atoms): 2 s on 4 vCPUs (AMD EPYC).", "Together these used 2.8 vCPU-hours."]}}